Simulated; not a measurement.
{"formula": "CuN4H12I4", "space_group": "C2/m", "property": "orbital make-up of the electronic states", "method": {"name": "r²SCAN+U+rVV10 (U = 3 eV on Cu), with Löwdin's projections of the states", "program": "our DFT code", "known_error": "In our tests on eleven compounds of Cr to Ni, VASP's U, which acts on other orbitals than our DFT code's, gave the d states 1 to 9 points more of the valence edge, in one made the lowest empty state another band's, and moved the d states' centre up by up to 0.4 eV and the anion's p down by up to 0.6 in the five where those were compared, while another choice of orbitals often changes a share by 10 to 60% of itself."}, "notes": ["Our DFT code projects the states on free atoms' orbitals, made orthogonal by Löwdin's method, and our own script averages over energy, so counts and shares are approximate.", "A shell's centre is the mean energy of the middle 80% of its filled states, over all its element's atoms, and its marks are the means around their 10% and 90% points. Its count includes its share of the bonds, so a formally empty shell has one too.", "What a shell has below the lowest energy that is counted, as in the 2s bands of N, O and F, is left out, so its count can be short.", "Energies are from the valence-band top, and states are counted down to −12 eV. A shell may have gaps between its marks, so its centre is a mean and needn't be a level. Weight in a distant band can pull a mark far out, and the centre too.", "The U lowers the filled states of the shell that it acts on and raises the empty ones, so these figures depend on its size.", "The shares of the highest filled and the lowest empty state are means over any states that are degenerate with them. Those within 0.3 eV can differ, since a flatter band nearby can outweigh that state.", "The rest of the states lies in shells that aren't named, such as most elements' outer s, or in no orbital, as between the atoms. Most metals' empty p shells aren't projected on, so their neighbours' counts and shares take in part of that weight.", "These states are calculated without spin–orbit coupling, which would split I 5p.", "The remaining notes are on the crystal's structure and ground state.", "In our tests on ten oxides and oxychlorides of divalent Cu, the gap in r²SCAN with a U missed measured ones by 0.4 eV on average, and was from 1.0 too narrow to 0.4 too wide.", "With spin–orbit coupling a gap in r²SCAN+U+rVV10 is usually too narrow, so it needn't be nearer the real one than the gap without.", "r²SCAN+U+rVV10 can choose the wrong magnetic order, or give one to a crystal that really has none."], "caution": "The crystal's structure or ground state is in some doubt; see the notes after the results.", "structure": {"cell": {"a": 11.803, "b": 8.786, "c": 6.516, "beta": 111.76}, "sites": [["Cu", "2a", 0, 0, 0], ["N", "8j", 0.0931, 0.166, 0.2122], ["H", "8j", 0.036, 0.2514, 0.2192], ["H", "8j", 0.1357, 0.1288, 0.3708], ["H", "8j", 0.1586, 0.2151, 0.1668], ["I", "4i", 0.1987, 0, 0.7822], ["I", "4i", 0.4076, 0, 0.2828]], "relaxed_in": "r²SCAN+U+rVV10 (U = 3 eV on Cu)", "starting_structure": "a calculated one from the Materials Project"}, "values": {"filled_shells": {"Cu 3d": {"electrons_per_atom": 9.3, "centre_eV": -3.71, "lower_mark_eV": -5.8, "upper_mark_eV": -2.6}, "N 2p": {"electrons_per_atom": 4.3, "centre_eV": -6.15, "lower_mark_eV": -7.7, "upper_mark_eV": -2.8}, "H 1s": {"electrons_per_atom": 0.5, "centre_eV": -7.28, "lower_mark_eV": -7.9, "upper_mark_eV": -5.3}, "I 5p": {"electrons_per_atom": 5.3, "centre_eV": -1.36, "lower_mark_eV": -3.4, "upper_mark_eV": -0.4}}, "shares_within_0.3_eV_of_the_valence_band_top_percent": {"I 5p": 83, "N 2p": 9, "Cu 3d": 5, "the rest": 2}, "shares_within_0.3_eV_of_the_conduction_band_bottom_percent": {"I 5p": 63, "Cu 3d": 20, "N 2p": 10, "H 1s": 1, "the rest": 6}, "shares_of_the_highest_filled_state_percent": {"I 5p": 77, "N 2p": 18, "Cu 3d": 5, "the rest": 1}, "shares_of_the_lowest_empty_state_percent": {"I 5p": 93, "H 1s": 2, "N 2p": 1, "the rest": 5}, "other_spins_edge_below_the_valence_band_top_eV": 0.1, "other_spins_edge_above_the_conduction_band_bottom_eV": 0.0, "top_and_bottom_have_opposite_spins": false}, "ground_state": {"method": "r²SCAN+U+rVV10", "program": "our DFT code", "energy_above_hull_meV_per_atom": 65, "magnetic_order": "ferromagnetic", "kind_of_order_is_decided_in_this_method": false}, "notes_on_the_results": {"notes": ["The remaining notes are on the crystal's structure and ground state.", "The magnetic order is undecided, since the lowest states are too close to rank with confidence.", "The gap depends on the order: in r²SCAN+U+rVV10 and on the same k-points, another state, with opposed spins and no net moment, has a gap that is 0.07 eV wider.", "The electrons with a U may settle in several states, and this is the lowest that a search found in this cell."]}, "run_times": {"this_property": ["Our DFT code, r²SCAN+U+rVV10 single point with density of states (21 atoms, 4×4×4 k-mesh, 576-point k-mesh for the density of states, spin-polarised): 80 s on 16 vCPUs (AMD EPYC)."]}}